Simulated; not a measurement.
{"formula": "Rh6Ir2Zn", "space_group": "C2/m", "property": "relaxed structure and formation energy", "method": {"name": "r²SCAN", "program": "dft", "known_error": "On alloys and other crystals with few anions or none in our tests, it missed measured formation enthalpies by 0.05 eV per atom and volumes by 1.5% on average. Its competing phases and elements may have used any of our builds. Put on one zero, their energies agreed within 0.13 meV per atom in nine of ten, but about one magnetic run in fifty ended in another state."}, "notes": ["A learned potential took the relaxation's first steps, and DFT finished it. No distortion of lower symmetry was looked for, except any that an order of spins or orbitals brings, so the crystal may be unstable against one.", "The values with spin–orbit coupling rest on a further run, with no atom moved. All the others leave it out.", "The hull is built from a list of measured and predicted phases of these elements, in the same method. Most of those were relaxed by a learned potential and then loosely by DFT, which in a few left the potential's cell as it was.", "In our tests the cohesive energies of 22 transition metals missed by 0.4 eV per atom on average, and a compound carries its elements' errors in proportion.", "The states at the Fermi level are averaged over about 0.1 eV.", "A label such as Rh1 counts that element's sites, in the structure's order.", "The formation energy is relative to fcc Rh, fcc Ir and hcp Zn.", "Our list of phases has no other structure of this formula, so none was compared."], "structure": {"cell": {"a": 8.493, "b": 3.806, "c": 8.076, "beta": 108.06}, "sites": [["Rh", "4i", 0.0016, 0, 0.3305], ["Rh", "4i", 0.3335, 0, 0.4444], ["Rh", "4i", 0.3344, 0, 0.1083], ["Ir", "4i", 0.3272, 0, 0.7739], ["Zn", "2a", 0, 0, 0]], "relaxed_in": "r²SCAN", "before_relaxation": {"source": "a calculated one from the Alexandria database", "space_group": "C2/m", "cell": {"a": 8.573, "b": 3.848, "c": 8.155, "beta": 107.97}, "sites": [["Rh", "4i", 0.0018, 0, 0.3306], ["Rh", "4i", 0.3336, 0, 0.4441], ["Rh", "4i", 0.3347, 0, 0.1082], ["Ir", "4i", 0.327, 0, 0.7735], ["Zn", "2a", 0, 0, 0]]}}, "values": {"formation_energy_eV_per_atom": -0.062, "energy_above_hull_meV_per_atom": 52, "cohesive_energy_eV_per_atom": 5.44, "band_gap_eV": 0.0, "states_at_fermi_level_per_eV_per_atom": 1.19, "unenhanced_sommerfeld_coefficient_mJ_per_K2_per_mol_of_atoms": 2.79, "density_g_per_cm3": 14.28, "volume_Å3_per_atom": 13.79, "magnetic_order": "none", "formation_energy_with_spin_orbit_eV_per_atom": -0.071, "band_gap_with_spin_orbit_eV": 0.0, "states_at_fermi_level_with_spin_orbit_per_eV_per_atom": 1.16, "dimensions_of_bonding": 3, "is_polar": false, "nearest_neighbours_Å": {"Rh–Ir": 2.66, "Rh–Zn": 2.66}, "neighbours": {"Rh1": "3 Ir (1 at 2.66 and 2 at 2.68 Å), 1 Zn at 2.66 Å and 8 Rh at 2.68 to 2.75 Å [cuboctahedron]", "Rh2": "3 Ir (2 at 2.66 and 1 at 2.68 Å) and 9 Rh at 2.68 to 2.72 Å [cuboctahedron]", "Rh3": "3 Zn (2 at 2.67 and 1 at 2.70 Å), 5 Rh (2 at 2.68, 2 at 2.70 and 1 at 2.72 Å) and 4 Ir (1 at 2.68, 2 at 2.69 and 1 at 2.73 Å) [cuboctahedron]", "Ir": "10 Rh at 2.66 to 2.73 Å and 2 Zn at 2.73 Å [cuboctahedron]", "Zn": "8 Rh (2 at 2.66, 4 at 2.67 and 2 at 2.70 Å) and 4 Ir at 2.73 Å [cuboctahedron]"}, "shortest_distances_of_other_pairs_Å": {"Ir–Ir": 3.81, "Zn–Zn": 3.81}, "lowest_mixture_of_other_formulas": [{"formula": "Rh2Ir", "space_group": "Immm", "share_of_atoms": 0.5, "formation_energy_eV_per_atom": -0.025, "structure_is_from": "Alexandria"}, {"formula": "Rh4Ir", "space_group": "I4/m", "share_of_atoms": 0.278, "formation_energy_eV_per_atom": -0.018, "structure_is_from": "Alexandria"}, {"formula": "RhZn", "space_group": "Pm-3m", "share_of_atoms": 0.222, "formation_energy_eV_per_atom": -0.436, "structure_is_from": "the Materials Project"}], "energy_above_that_mixture_meV_per_atom": 52}, "notes_on_the_results": {"notes": ["No lower state came from starting with parallel or opposed spins."]}, "run_times": {"relaxation_and_ground_state": ["The learned potential PET-MAD, first guess at the structure, which DFT may not use (9 atoms): 18 s on 4 vCPUs (AMD EPYC).", "r²SCAN single point, 5 runs (9 atoms): from 14 s (300 k-points, light settings) to 31 s (72 k-points, spin-polarised) on 4 vCPUs (Intel Xeon), summing to 93 s.", "r²SCAN single point, 16 runs: from 6 s (9 atoms, 288 k-points, spin-polarised, light settings) to 21 s (18 atoms, 150 k-points, spin-polarised, light settings) on 16 vCPUs, summing to 2.9 min.", "r²SCAN relaxation (9 atoms, 300 k-points, 5 steps): 7 s on 16 vCPUs (AMD EPYC).", "r²SCAN single point with band energies (9 atoms, 384 k-points, bands at 548 k-points): 15 s on 16 vCPUs (Intel Xeon).", "r²SCAN single point with density of states (9 atoms, 144 k-points, 1,152-point k-mesh for the density of states): 12 s on 16 vCPUs (Intel Xeon).", "r²SCAN+SOC single point with density of states (9 atoms, 144 k-points, 1,152-point k-mesh for the density of states): 66 s on 16 vCPUs (Intel Xeon).", "Together these used 80 vCPU-minutes."]}}